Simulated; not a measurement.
{"formula": "Rb3SmDy2S6", "space_group": "C2/m", "property": "Bader charges", "method": {"name": "r²SCAN+rVV10, with Bader's analysis of the density", "program": "our DFT code", "known_error": "In our tests on ten compounds of lanthanides with 4f in the core, our DFT code's charge on the lanthanide was 0.03 to 0.08 e higher than VASP's, and no other element's differed by more."}, "notes": ["A Bader charge is not an oxidation state: in a salt it's usually smaller, and in an alloy it also counts how the atoms share the space.", "Our own script averages the atoms' charges, and gives any maximum of the density on a bond between two like atoms of a non-metal or metalloid to those atoms.", "The remaining notes are on the crystal's structure and ground state.", "Sm and Dy are calculated as trivalent, with their 4f electrons held in the core, so those moments and levels are left out. Their PAW files are pslibrary's, regenerated with an added f projector that was set by agreement with VASP.", "Sm's empty 4f level may really lie below the conduction band, and narrow the gap.", "The gap in r²SCAN+rVV10 is usually too narrow, unless a real 4f level lies inside it."], "structure": {"cell": {"a": 7.046, "b": 12.204, "c": 7.969, "beta": 107.15}, "sites": [["Rb", "2a", 0, 0, 0], ["Rb", "4g", 0, 0.3344, 0], ["Sm", "2d", 0, 0.5, 0.5], ["Dy", "4h", 0, 0.1668, 0.5], ["S", "4i", 0.2261, 0, 0.6947], ["S", "8j", 0.2345, 0.3306, 0.6951]], "relaxed_in": "r²SCAN+rVV10", "starting_structure": "a calculated one from the Alexandria database"}, "values": {"mean_charges_e": {"Rb": 0.8, "Sm": 1.96, "Dy": 1.97, "S": -1.38}, "mean_basin_volumes_Å3": {"Rb": 27.2, "Sm": 17.9, "Dy": 15.9, "S": 32.7}}, "ground_state": {"method": "r²SCAN+rVV10", "program": "our DFT code", "energy_above_hull_meV_per_atom": 1, "magnetic_order_without_4f_moments": "none"}, "run_times": {"this_property": ["Our DFT code, r²SCAN+rVV10 single point with Bader charges (12 atoms, 108 k-points): 18 s on 16 vCPUs (Intel Xeon)."]}}